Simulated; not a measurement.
{"formula": "Ba6As2I3Cl", "space_group": "C2/m", "property": "Bader charges", "method": {"name": "r²SCAN+rVV10, with Bader's analysis of the density", "program": "our DFT code", "known_error": "In our tests on over 100 crystals, our DFT code's and VASP's mean charges of an element differed by 0.01 e in the median, and by about 0.3 e at most, in perchlorates, where our DFT code's match a calculation with all the electrons."}, "notes": ["A Bader charge is not an oxidation state: in a salt it's usually smaller, and in an alloy it also counts how the atoms share the space.", "Our own script averages the atoms' charges, and gives any maximum of the density on a bond between two like atoms of a non-metal or metalloid to those atoms.", "Electrons between the atoms, as in an electride, count as an atom's unless the density has a maximum there.", "The values leave out spin–orbit coupling."], "values": {"mean_charges_e": {"Ba": 1.27, "As": -1.96, "I": -0.92, "Cl": -0.94}, "mean_basin_volumes_Å3": {"Ba": 30.8, "As": 46.7, "I": 52.1, "Cl": 34.7}}, "structure": {"cell": {"a": 8.175, "b": 14.168, "c": 8.542, "beta": 108.59}, "sites": [["Ba", "4i", 0.2305, 0, 0.2143], ["Ba", "8j", 0.2424, 0.3293, 0.2158], ["As", "4g", 0, 0.1669, 0], ["I", "2c", 0, 0, 0.5], ["I", "4h", 0, 0.3348, 0.5], ["Cl", "2b", 0, 0.5, 0]], "relaxed_in": "r²SCAN+rVV10", "starting_structure": "a calculated one from the Alexandria database"}, "ground_state": {"method": "r²SCAN+rVV10", "program": "our DFT code", "energy_above_hull_meV_per_atom": 6, "magnetic_order": "none"}, "run_times": {"this_property": ["Our DFT code, r²SCAN+rVV10 single point with Bader charges (12 atoms, 192 k-points): 32 s on 16 vCPUs (Intel Xeon)."]}}